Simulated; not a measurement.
{"formula": "C12H28Br12Cu6N4Pb", "space_group": "R-3", "property": "electric field gradients and quadrupole couplings", "method": {"name": "r²SCAN+rVV10", "program": "dft", "known_error": "In our tests on 74 crystals, 83 quadrupole couplings of various elements lay typically 10% from the measured ones, and within 25% four times in five, though small ones can be far off."}, "notes": ["The gradients are for atoms at rest. Vzz is the tensor's principal value of largest size. A coupling is the size of eQVzz/h, for the isotope's tabulated quadrupole moment Q (Stone, IAEA, INDC(NDS)-0833, 2021). A site's number counts its element's sites in the structure's order.", "Spin–orbit coupling is left out, which can move the gradients at and beside Pb. In our tests it moved some heavy elements' by next to nothing, and Bi's in Bi₂Se₃ by over half.", "We haven't compared a gradient at Pb with measurement, so the known error doesn't cover it.", "Our tests had no ²H, and no ¹⁴N in a molecule. Where water or a CH₃, NH₃ or NH₄ group turns, a measured coupling is an average, and can be far smaller.", "The remaining notes are on the crystal's structure and ground state.", "r²SCAN binds monovalent Cu in halides too weakly against divalent Cu and the metal, by 0.3 to 0.5 eV for each Cu atom in our tests against measurement. So it makes the real CuCl, CuBr and CuI unstable, and halides with less Cu too stable.", "r²SCAN+rVV10 puts Cu's and Ag's filled d levels too high, so such a compound's gap is typically 0.6 to 1.1 eV too narrow, and can close.", "With spin–orbit coupling a gap in r²SCAN+rVV10 is usually too narrow, so it needn't be nearer the real one than the gap without."], "caution": "The crystal's structure or ground state is in some doubt; see the notes after the results.", "values": {"sites": {"N1": {"Vzz_1e21_V_per_m2": -1.48, "asymmetry": 0.0, "isotope": "14N", "quadrupole_coupling_size_MHz": 0.732, "highest_NQR_line_MHz": 0.549}, "N2": {"Vzz_1e21_V_per_m2": -1.21, "asymmetry": 0.0, "isotope": "14N", "quadrupole_coupling_size_MHz": 0.596, "highest_NQR_line_MHz": 0.447}, "H1": {"Vzz_1e21_V_per_m2": 2.87, "asymmetry": 0.0, "isotope": "2H", "quadrupole_coupling_size_MHz": 0.199, "highest_NQR_line_MHz": 0.149}, "H2": {"Vzz_1e21_V_per_m2": 2.91, "asymmetry": 0.0, "isotope": "2H", "quadrupole_coupling_size_MHz": 0.201, "highest_NQR_line_MHz": 0.151}, "H3": {"Vzz_1e21_V_per_m2": 2.65, "asymmetry": 0.06, "isotope": "2H", "quadrupole_coupling_size_MHz": 0.183, "highest_NQR_line_MHz": 0.14}, "H4": {"Vzz_1e21_V_per_m2": 2.68, "asymmetry": 0.06, "isotope": "2H", "quadrupole_coupling_size_MHz": 0.185, "highest_NQR_line_MHz": 0.142}, "H5": {"Vzz_1e21_V_per_m2": 2.64, "asymmetry": 0.07, "isotope": "2H", "quadrupole_coupling_size_MHz": 0.183, "highest_NQR_line_MHz": 0.14}, "H6": {"Vzz_1e21_V_per_m2": 2.65, "asymmetry": 0.07, "isotope": "2H", "quadrupole_coupling_size_MHz": 0.183, "highest_NQR_line_MHz": 0.141}, "Pb": {"Vzz_1e21_V_per_m2": -5.63, "asymmetry": 0.0}, "Cu": {"Vzz_1e21_V_per_m2": -1.01, "asymmetry": 0.63, "Vzz_axis": "at 44° to its shortest bond (to Br)", "isotope": "63Cu", "quadrupole_coupling_size_MHz": 5.35, "highest_NQR_line_MHz": 2.84}, "C1": {"Vzz_1e21_V_per_m2": 4.03, "asymmetry": 0.49}, "C2": {"Vzz_1e21_V_per_m2": 4.09, "asymmetry": 0.42}, "Br1": {"Vzz_1e21_V_per_m2": 20.9, "asymmetry": 0.05, "isotope": "79Br", "quadrupole_coupling_size_MHz": 156, "highest_NQR_line_MHz": 78.1}, "Br2": {"Vzz_1e21_V_per_m2": 15.4, "asymmetry": 0.74, "isotope": "79Br", "quadrupole_coupling_size_MHz": 115, "highest_NQR_line_MHz": 62.3}}}, "structure": {"cell": {"a": 11.168, "c": 22.587}, "sites": [["N", "6c", 0, 0, 0.1974], ["N", "6c", 0, 0, 0.3073], ["H", "6c", 0, 0, 0.1517], ["H", "6c", 0, 0, 0.3529], ["H", "18f", 0.0053, 0.1903, 0.1989], ["H", "18f", -0.0195, 0.8032, 0.6977], ["H", "18f", 0.0576, 0.2106, 0.694], ["H", "18f", 0.0423, 0.2049, 0.7982], ["Pb", "3a", 0, 0, 0], ["Cu", "18f", 0.074, 0.226, 0.5311], ["C", "18f", 0.0575, 0.9118, 0.7816], ["C", "18f", 0.0517, 0.9066, 0.7139], ["Br", "18f", 0.0287, 0.8053, 0.0834], ["Br", "18f", 0.0763, 0.2353, 0.4231]], "relaxed_in": "r²SCAN+rVV10", "starting_structure": "a measured one from the Crystallography Open Database"}, "ground_state": {"method": "r²SCAN+rVV10", "program": "dft", "energy_above_hull_meV_per_atom": 115, "magnetic_order": "none"}, "notes_on_the_results": {"notes": ["By Löwdin's projections, Cu's d orbitals hold 9.90 electrons, and dxy + dx²−y² − (dxz + dyz)/2 − dz² is +0.01, with z along the axis of Vzz. These counts move charge from anions to cations, so they compare only between sites with like neighbours, and to about 0.03 electron. A positive imbalance makes Vzz more positive, but uneven p orbitals, which aren't counted, often outweigh it.", "The remaining notes are on the crystal's structure and ground state.", "Its volume ends 5% smaller than in the measured structure from which it began.", "The ground state's band edges weren't searched for again with spin–orbit coupling, so its gap with that may be too wide."]}, "run_times": {"this_property": ["r²SCAN+rVV10 single point with electric field gradients (63 atoms, 4×4×4 k-mesh): 23 s on 16 vCPUs (AMD EPYC).", "r²SCAN+rVV10 single point (63 atoms, 4×4×4 k-mesh): 49 s on 16 vCPUs (AMD EPYC).", "Together these used 19 vCPU-minutes."]}}